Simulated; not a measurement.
{"formula": "ScNi6Ge6", "space_group": "Immm", "property": "orbital make-up of the electronic states", "method": {"name": "r²SCAN, with Löwdin's projections of the states", "program": "our DFT code", "known_error": "In our tests on 61 crystals, our DFT code and VASP agreed within 0.05 eV on a centre and 1 point on a share nine times in ten, but another choice of orbitals often changes a share by 10 to 60% of itself, and typically moves a centre by 0.1 eV, or by 0.3 for an early metal's d and 0.7 for a metal's p."}, "notes": ["Our DFT code projects the states on free atoms' orbitals, made orthogonal by Löwdin's method, and our own script averages over energy, so counts and shares are approximate.", "A shell's centre is the mean energy of the middle 80% of its filled states, over all its element's atoms, and its marks are the means around their 10% and 90% points. Its count includes its share of the bonds, so a formally empty shell has one too.", "Energies are from the Fermi level, and states are counted down to −12 eV, or −17 for Sc 3d, Ge 4s and Ge 4p. A shell may have gaps between its marks, so its centre is a mean and needn't be a level. Weight in a distant band can pull a mark far out, and the centre too.", "Densities of states are of both spins, and are converged to about 5%, except beside narrow peaks and in dips. Those at the Fermi level are averaged over about 0.1 eV, so beside a steep edge they take in its tail.", "The rest of the states lies in shells that aren't named, such as most elements' outer s, or in no orbital, as between the atoms. Most metals' empty p shells aren't projected on, so their neighbours' counts and shares take in part of that weight.", "The d shell of Sc is wide enough to take in part of the neighbours' states, so its weight in the filled states and at the Fermi level can be too high."], "values": {"filled_shells": {"Sc 3d": {"electrons_per_atom": 2.1, "centre_eV": -2.71, "lower_mark_eV": -7.9, "upper_mark_eV": -0.3}, "Ni 3d": {"electrons_per_atom": 8.9, "centre_eV": -2.32, "lower_mark_eV": -4.2, "upper_mark_eV": -0.9}, "Ge 4s": {"electrons_per_atom": 1.5, "centre_eV": -9.4, "lower_mark_eV": -12.2, "upper_mark_eV": -4.4}, "Ge 4p": {"electrons_per_atom": 2.9, "centre_eV": -4.33, "lower_mark_eV": -8.6, "upper_mark_eV": -1.3}}, "states_at_the_fermi_level_per_eV_per_atom": 0.3, "mean_states_per_eV_per_atom_in_ranges_from_the_fermi_level": {"−1.5 to 0 eV": 0.81, "−0.3 to 0 eV": 0.43, "0 to 0.3 eV": 0.42, "0 to 1.5 eV": 0.36}, "shares_at_the_fermi_level_percent": {"Ni 3d": 56, "Ge 4p": 24, "Sc 3d": 13, "Ge 4s": 3, "the rest": 4}, "states_at_the_fermi_level_per_eV_per_atom_of_its_element": {"Sc 3d": 0.51, "Ni 3d": 0.36, "Ge 4s": 0.02, "Ge 4p": 0.15}}, "structure": {"cell": {"a": 5.083, "b": 7.737, "c": 8.745}, "sites": [["Sc", "2a", 0, 0, 0], ["Ni", "4h", 0, 0.2432, 0.5], ["Ni", "8k", 0.25, 0.25, 0.25], ["Ge", "4g", 0, 0.3415, 0], ["Ge", "4i", 0, 0, 0.331], ["Ge", "4j", 0.5, 0, 0.1628]], "relaxed_in": "r²SCAN", "starting_structure": "a calculated one from the Alexandria database"}, "ground_state": {"method": "r²SCAN", "program": "our DFT code", "energy_above_hull_meV_per_atom": 39, "magnetic_order": "none"}, "notes_on_the_results": {"notes": ["Within 1.5 eV of the Fermi level the density of states, per eV and atom and averaged over about 0.1 eV, is highest (2.14) at the lower end of that range. Within 1.5 eV of the Fermi level it is lowest (0.28) at −0.05 eV."]}, "run_times": {"this_property": ["Our DFT code, r²SCAN single point with density of states (13 atoms, 8×8×8 k-mesh, 15×15×15 k-mesh for the density of states): 58 s on 16 vCPUs (Intel Xeon)."]}}